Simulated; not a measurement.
{"material": "amorphous Sb₃₈Ge₂₄Se₃₈", "nominal_atomic_percent": {"Ge": 24.0, "Sb": 38.0, "Se": 38.0}, "how_its_cells_were_made": "A learned potential (a NEP) cooled 6 melts of about 100 atoms (starting temperature 1200 K) at 0.7 K/ps, under 0.3 GPa, and another, PET-MAD, annealed them. VASP, in r²SCAN+rVV10 without spin, then relaxed each glass's atoms and volume at 0 K. The melts were cooled under a load, which was chosen to bring six trial glasses near their measured densities. So fast a quench leaves more disorder than a real glass has, and the composition may really crystallise or unmix.", "cell": "Number 3 of 6. One cell's values scatter about the glass's.", "atoms_in_the_cell": {"Ge": 24, "Sb": 38, "Se": 38}, "structure": {"method": "A learned potential's quench, last relaxed in r²SCAN+rVV10 by our DFT code.", "cubic_cell_side_angstrom": 14.264, "positions_angstrom": {"Ge": [[6.92, 1.4, 4.03], [6.53, 3.95, 4.04], [14.07, 4.81, 0.7], [6.57, 4.21, 0.42], [11.71, 7.38, 11.74], [6.41, 8.61, 6.25], [1.82, 13.48, 4.11], [7.79, 9.92, 3.24], [7.29, 11.83, 4.74], [7.61, 5.19, 12.64], [12.11, 2.01, 2.29], [5.97, 9.26, 1.6], [3.4, 6.18, 0.47], [0.38, 4.19, 11.37], [14.09, 13.87, 7.11], [12.34, 5.18, 4.83], [4.8, 7.23, 12.83], [1.93, 1.47, 9.51], [7.4, 5.71, 2.3], [9.27, 0.78, 6.42], [11.45, 11.05, 12.25], [8.99, 3.57, 11.4], [3.07, 7.23, 9.26], [9.78, 12.53, 1.54]], "Sb": [[2.52, 12.58, 11.39], [5.18, 6.04, 8.05], [4.73, 2.43, 11.55], [13.71, 2.92, 4.41], [1.13, 6.34, 6.39], [5.35, 10.59, 10.16], [10.29, 4.07, 1.92], [3.67, 10.95, 1.56], [1.69, 9.2, 0.38], [1.19, 7.07, 3.57], [14.09, 10.49, 2.11], [10.24, 14.25, 9.67], [12.14, 1.43, 6.61], [1.84, 8.88, 7.56], [2.44, 13.55, 0.45], [5.73, 0.37, 13.48], [10.12, 2.0, 13.21], [8.84, 7.39, 13.52], [12.46, 3.05, 9.26], [13.69, 9.52, 9.06], [8.38, 0.01, 11.93], [12.2, 1.1, 11.43], [12.7, 6.06, 7.26], [5.72, 13.44, 3.13], [6.64, 9.17, 13.27], [3.44, 2.53, 5.79], [8.69, 10.76, 8.69], [2.07, 10.78, 3.93], [13.89, 13.22, 1.16], [11.24, 11.64, 9.64], [9.5, 12.21, 6.32], [11.45, 8.63, 7.41], [0.89, 10.26, 12.07], [11.86, 6.28, 0.96], [11.73, 10.6, 5.24], [1.35, 3.51, 7.67], [3.13, 1.0, 2.57], [5.7, 2.71, 7.6]], "Se": [[4.24, 3.87, 0.1], [10.24, 4.38, 9.49], [2.13, 13.93, 6.47], [6.43, 0.51, 6.31], [12.14, 9.05, 13.42], [9.49, 11.9, 13.3], [3.18, 11.51, 9.06], [7.05, 7.78, 8.39], [4.52, 7.25, 5.82], [5.18, 7.06, 2.3], [1.76, 2.07, 11.87], [7.36, 2.08, 10.38], [10.06, 4.98, 4.34], [4.77, 11.72, 12.45], [1.11, 5.74, 13.16], [2.33, 4.88, 9.79], [13.74, 11.5, 6.72], [7.39, 4.2, 6.27], [7.27, 1.92, 0.68], [13.5, 12.29, 12.62], [13.75, 13.8, 3.77], [0.27, 13.94, 9.47], [8.22, 8.14, 4.81], [7.25, 12.58, 1.19], [5.62, 10.84, 6.15], [4.19, 0.62, 9.59], [13.61, 2.51, 0.39], [4.18, 4.36, 4.13], [13.53, 7.15, 10.27], [9.92, 10.09, 2.24], [11.58, 5.23, 12.75], [6.99, 12.59, 9.43], [12.87, 7.24, 3.58], [1.26, 4.61, 2.64], [5.82, 5.78, 11.19], [3.28, 8.42, 11.31], [9.53, 7.94, 11.01], [9.28, 0.96, 3.94]]}}, "density": {"method": "The volume that VASP's r²SCAN+rVV10 gave after the learned potential's quench.", "known_error": "It was about 4% under the measured density in 32 chalcogenide glasses and films.", "g_per_cm3": 5.36}, "thermal_conductivity": {"method": "Calculated by the harmonic theory of Allen and Feldman, in r²SCAN+rVV10 without spin, by our plane-wave PAW DFT code. That relaxed the cell's atoms again at its volume, to 0.003 eV/Å, and found its force constants by perturbation theory, at 300 eV and Γ. They were interpolated to 4×4×4 wavevectors. The long-ranged forces of the Born charges are left out in this cell, where the filled and empty levels at that k-point, which may be a defect's, lie within 0.5 eV, and the levels there are smeared by 0.05 eV. A mode's diffusivity sums its couplings to the others by the heat flux, and we gave that sum's delta function a Gaussian's standard deviation of 0.37 meV, which is four spacings of the lower half of the modes. The modes have Bose–Einstein statistics, and the structure is frozen at every temperature. Anharmonicity, the long free paths of sound waves, any electrons' heat and a film's interfaces are left out.", "known_error": "It usually reads low, and it failed its check on changes. For about 35 chalcogenide glasses and films at room temperature, it gave a median of about 0.75 of the measured value, and 0.6 to 1.15 for eight in ten. Most bulk selenides read about 0.7, as did Ge₂Sb₂Te₅, the best-measured film, while one laboratory's films and two Te-rich glasses mostly read high. It followed the changes among bulk Ge–Ga–Se glasses, but among like tellurides it did worse than assuming none. Other temperatures are unchecked, and many such glasses soften or crystallise below 600 K.", "at_300_k_w_per_m_k": 0.157, "along_x_y_and_z_at_300_k_w_per_m_k": [0.154, 0.156, 0.16], "by_temperature_w_per_m_k": {"100 K": 0.145, "150 K": 0.152, "200 K": 0.154, "250 K": 0.156, "300 K": 0.157, "400 K": 0.157, "500 K": 0.158, "600 K": 0.158}}, "run_times": ["r²SCAN+rVV10 relaxation, perturbation theory and Allen–Feldman sums in our DFT code (100 atoms): 1,037 s on 16 vCPUs (AMD EPYC)."]}